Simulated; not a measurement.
{"material": "Ag(111) on LiAlO₂(100) (γ-LiAlO₂ structure)", "family": "metal films on oxides and halides", "design": {"metal": "Ag(111)", "substrate": "LiAlO2(100)"}, "interface": "Ag(111) on LiAlO₂(100) (γ-LiAlO₂ structure)", "metal_structure": "fcc", "model": "A clean film on a clean face, at 0 K. It is strained to a common cell with at least six of its atoms to a layer, and never to a smaller one or a multiple of that, even where the two lattices match, so it usually meets the face at many different sites. The work of adhesion is the work to part them, or twice the metal's surface energy if that is less. The contact angle follows from it by the Young–Dupré equation.", "method": "r²SCAN+rVV10 with PAW, in the DFT code. The learned potential PET-MAD searched for the face's reconstruction and the film's placing, and DFT relaxed the lowest that it found, with the ceramic's lower half held and the film's outer layers rigid. There is no dipole correction. The search had left different reconstructions on the slab's top and its underside, and the film was laid on each. The first is the top's, and the second is the underside's, copied to the top. The work is counted from the more stable interface, which is the second, to the lower of the two bare slabs and of the two free films. The structures, the distances and the work before the sides relax are that interface's. The ceramic's surface energy is that of a slab with the lower of those two reconstructions on both sides, by r²SCAN+rVV10, with its own PAW datasets and a smooth cutoff centred on 540 eV. Each material's crystal, the ceramic's surface energy and the metal's were calculated once beforehand, and aren't among this design's timed runs. The crystals are from the DFT code, and a surface energy whose method isn't given above is from the DFT code.", "check_against_measurements": {"summary": "The work of adhesion was compared with published wetting, mostly read at second hand (Harding 1970, Ogino 1973, Li 1992, Gladkikh 2015, and others). Nearly all is of liquid drops, whose works were divided by 0.78, the median ratio of the liquids' measured tensions to the calculated surface energies. On 46 pairs, changes were 0.73 J/m² off, against 0.84 for predicting none, but changes of substrate alone were no better than predicting none, and Fe, Co and Ni on silica came out about 1 J/m² too low. So the least change is supported only for a change of metal. A single contact angle, fitted to all pairs, does better, at 0.60. Pairs that reacted in the laboratory were left out, though some are allowed here, such as Ti on MgO. The angle was not scored, and the height and the barrier are unchecked. Three pairs that were found later, on Y₂O₃ and BaTiO₃, were missed by 0.4 to 0.6 J/m², and leave those figures nearly as they are. Only 16 of the listed crystals were compared, so the rest are unchecked, as are films of Sb, Bi and compounds.", "properties": {"work of adhesion": {"bar": "missed, with an error in a change of 0.73 J/m² where at most 0.45 was allowed, and 73% of signs right where 80% were needed", "least_change_taken_as_resolved": "0.8 J/m²"}}, "failed": {"a work of adhesion's change between two substrates": "an error in a change of 0.68 J/m², against a bar of 0.45 and 0.60 for predicting no change"}}, "caution": "Some of these results are doubtful; see the notes after them.", "work_of_adhesion_J_per_m2": 0.51, "work_to_part_J_per_m2": 0.51, "work_to_part_before_sides_relax_J_per_m2": 1.32, "work_to_part_by_PET_MAD_J_per_m2": null, "given_back_as_sides_relax_J_per_m2": {"film": 0.03, "ceramic": 0.78}, "contact_angle_degrees": 126, "metal_surface_energy_J_per_m2": 1.24, "ceramic_surface_energy_mean_of_both_faces_J_per_m2": 1.15, "first_layer_above_highest_ceramic_atom_angstrom": 2.3, "first_layer_to_nearest_ceramic_atom": {"Ag–O": {"least_angstrom": 2.29, "mean_angstrom": 2.92, "film_atoms": 9, "film_atoms_near_the_least": 2, "near_means_within_angstrom": 0.35}, "Ag–Al": {"least_angstrom": 2.72, "mean_angstrom": 3.14, "film_atoms": 9, "film_atoms_near_the_least": 4, "near_means_within_angstrom": 0.35}, "Ag–Li": {"least_angstrom": 2.85, "mean_angstrom": 3.31, "film_atoms": 9, "film_atoms_near_the_least": 4, "near_means_within_angstrom": 0.35}}, "in_the_top_angstrom_of_a_cell_of_the_bare_face": "4 O, 2 Li and 2 Al, for the reconstruction under the film", "area_angstrom2": 64.1, "film_principal_strains": [0.061, -0.0665], "angle_as_laid_between_film_shortest_in_plane_bond_and_face_shortest_repeat_degrees": 13.6, "k_mesh": [3, 3, 1], "electron_barrier_with_HSE06_edges_eV": 3.16, "ceramic_HSE06_gap_on_its_mesh_eV": 6.6, "barrier_range_over_the_middle_atoms_eV": 0.47, "barrier_definition": "The bulk's HSE06 conduction edge, lined up on the electrostatic potential at the slab's middle atoms, less the slab's r²SCAN+rVV10 Fermi level. The range is the span of those atoms' line-ups. That span is between single sites of a thin, relaxed slab, and isn't the mean's error. In 173 test designs the innermost atoms alone moved the mean by at most about 0.25 eV.", "crystals": ["LiAlO₂ is indexed in P41212, with a = 5.143 Å, c = 6.233 Å, as DFT relaxed it. It started from the Crystallography Open Database's entry 4002659, which PET-MAD relaxed first."], "structure_relaxed_by_PET_MAD": {"cell_angstrom": [[5.143, 6.233, 0.0], [-5.143, 6.233, 0.0], [0.0, 0.0, 28.892]], "elements": ["O", "O", "Al", "Al", "Li", "Li", "O", "O", "O", "O", "Li", "Li", "Al", "Al", "O", "O", "O", "O", "Al", "Al", "Li", "Li", "O", "O", "O", "O", "Li", "Li", "Al", "Al", "O", "O", "O", "O", "Al", "Al", "Li", "Li", "O", "O", "O", "O", "Li", "Li", "Al", "Al", "O", "O", "O", "O", "Al", "Al", "Li", "Li", "O", "O", "O", "O", "Li", "Li", "Al", "Al", "O", "O", "Ag", "Ag", "Ag", "Ag", "Ag", "Ag", "Ag", "Ag", "Ag", "Ag", "Ag", "Ag", "Ag", "Ag", "Ag", "Ag", "Ag", "Ag", "Ag", "Ag", "Ag", "Ag", "Ag", "Ag", "Ag", "Ag", "Ag", "Ag", "Ag", "Ag", "Ag", "Ag", "Ag", "Ag", "Ag", "Ag"], "positions_angstrom": [[3.556, 4.711, 5.5], [-1.586, 4.711, 5.5], [-3.351, 7.705, 5.856], [1.791, 7.705, 5.856], [1.772, 4.626, 5.553], [-3.371, 4.626, 5.553], [-1.681, 7.628, 5.662], [3.462, 7.628, 5.662], [-4.282, 6.294, 5.994], [0.86, 6.294, 5.994], [-0.928, 9.353, 5.992], [-0.928, 3.12, 5.992], [-0.912, 6.111, 6.153], [4.23, 6.111, 6.153], [1.057, 2.955, 6.252], [1.057, 9.188, 6.252], [4.117, 6.112, 7.959], [-1.026, 6.112, 7.959], [0.855, 3.137, 8.02], [0.855, 9.37, 8.02], [-4.254, 6.19, 8.099], [0.889, 6.19, 8.099], [-0.87, 9.458, 8.186], [-0.87, 3.225, 8.186], [1.718, 4.545, 8.563], [-3.424, 4.545, 8.563], [-1.612, 7.791, 8.671], [3.53, 7.791, 8.671], [3.472, 4.675, 8.729], [-1.671, 4.675, 8.729], [-3.638, 7.921, 8.777], [1.504, 7.921, 8.777], [3.616, 4.801, 10.493], [-1.514, 4.8, 10.496], [-3.48, 7.788, 10.548], [1.665, 7.786, 10.54], [1.631, 4.663, 10.628], [-3.512, 4.668, 10.648], [-1.732, 7.66, 10.746], [3.412, 7.674, 10.744], [-4.31, 6.355, 11.102], [0.854, 6.348, 11.113], [-0.951, 9.352, 11.211], [-0.93, 3.123, 11.211], [-0.888, 6.223, 11.296], [4.237, 6.226, 11.291], [1.04, 2.979, 11.367], [1.016, 9.199, 11.34], [4.066, 6.105, 13.057], [-1.033, 6.103, 13.064], [0.917, 3.073, 13.151], [0.901, 9.312, 13.118], [0.983, 6.273, 13.223], [-4.216, 6.254, 13.213], [-0.863, 9.468, 13.291], [-0.844, 3.254, 13.328], [1.744, 4.548, 13.669], [-3.413, 4.573, 13.546], [-1.774, 7.784, 13.59], [3.39, 7.821, 13.607], [3.47, 4.674, 13.861], [-1.708, 4.687, 13.828], [-3.606, 7.872, 13.902], [1.564, 7.932, 13.94], [1.562, 8.879, 16.157], [5.426, 12.405, 16.241], [4.376, 9.664, 16.293], [-0.169, 10.991, 16.3], [3.836, 14.567, 16.39], [2.681, 11.733, 16.348], [-1.851, 13.049, 16.318], [2.117, 16.652, 16.306], [0.993, 13.836, 16.121], [2.692, 10.02, 18.645], [1.594, 7.266, 18.612], [5.58, 10.759, 18.661], [1.026, 12.16, 18.638], [-0.078, 9.366, 18.687], [3.875, 12.845, 18.701], [-0.682, 14.221, 18.62], [-1.834, 11.418, 18.711], [2.118, 14.896, 18.629], [3.944, 11.152, 21.039], [2.801, 8.381, 21.039], [1.658, 5.611, 21.039], [2.229, 13.229, 21.039], [1.086, 10.459, 21.039], [-0.056, 7.689, 21.039], [0.515, 15.307, 21.039], [-0.628, 12.537, 21.039], [-1.77, 9.767, 21.039], [1.277, 8.843, 23.392], [5.277, 12.306, 23.392], [4.134, 9.536, 23.392], [-0.437, 10.921, 23.392], [3.563, 14.384, 23.392], [2.42, 11.613, 23.392], [-2.151, 12.998, 23.392], [1.848, 16.461, 23.392], [0.706, 13.691, 23.392]]}, "structure_relaxed_by_DFT": {"cell_angstrom": [[5.143, 6.233, 0.0], [-5.143, 6.233, 0.0], [0.0, 0.0, 28.892]], "elements": ["O", "O", "Al", "Al", "Li", "Li", "O", "O", "O", "O", "Li", "Li", "Al", "Al", "O", "O", "O", "O", "Al", "Al", "Li", "Li", "O", "O", "O", "O", "Li", "Li", "Al", "Al", "O", "O", "O", "O", "Al", "Al", "Li", "Li", "O", "O", "O", "O", "Li", "Li", "Al", "Al", "O", "O", "O", "O", "Al", "Al", "Li", "Li", "O", "O", "O", "O", "Li", "Li", "Al", "Al", "O", "O", "Ag", "Ag", "Ag", "Ag", "Ag", "Ag", "Ag", "Ag", "Ag", "Ag", "Ag", "Ag", "Ag", "Ag", "Ag", "Ag", "Ag", "Ag", "Ag", "Ag", "Ag", "Ag", "Ag", "Ag", "Ag", "Ag", "Ag", "Ag", "Ag", "Ag", "Ag", "Ag", "Ag", "Ag", "Ag", "Ag"], "positions_angstrom": [[3.556, 4.711, 5.5], [-1.586, 4.711, 5.5], [-3.351, 7.705, 5.856], [1.791, 7.705, 5.856], [1.772, 4.626, 5.553], [-3.371, 4.626, 5.553], [-1.681, 7.628, 5.662], [3.462, 7.628, 5.662], [-4.282, 6.294, 5.994], [0.86, 6.294, 5.994], [-0.928, 9.353, 5.992], [-0.928, 3.12, 5.992], [-0.912, 6.111, 6.153], [4.23, 6.111, 6.153], [1.057, 2.955, 6.252], [1.057, 9.188, 6.252], [4.117, 6.112, 7.959], [-1.026, 6.112, 7.959], [0.855, 3.137, 8.02], [0.855, 9.37, 8.02], [-4.254, 6.19, 8.099], [0.889, 6.19, 8.099], [-0.87, 9.458, 8.186], [-0.87, 3.225, 8.186], [1.718, 4.545, 8.563], [-3.424, 4.545, 8.563], [-1.612, 7.791, 8.671], [3.53, 7.791, 8.671], [3.472, 4.675, 8.729], [-1.671, 4.675, 8.729], [-3.638, 7.921, 8.777], [1.504, 7.921, 8.777], [3.615, 4.807, 10.494], [-1.516, 4.806, 10.497], [-3.479, 7.794, 10.547], [1.666, 7.793, 10.541], [1.629, 4.672, 10.626], [-3.513, 4.675, 10.646], [-1.73, 7.666, 10.74], [3.415, 7.679, 10.734], [-4.305, 6.362, 11.11], [0.858, 6.356, 11.12], [-0.944, 9.361, 11.214], [-0.928, 3.13, 11.216], [-0.886, 6.23, 11.294], [4.238, 6.233, 11.29], [1.048, 2.987, 11.367], [1.027, 9.208, 11.344], [4.066, 6.124, 13.054], [-1.036, 6.122, 13.06], [0.918, 3.094, 13.148], [0.906, 9.333, 13.121], [0.976, 6.298, 13.234], [-4.211, 6.275, 13.206], [-0.86, 9.491, 13.287], [-0.843, 3.272, 13.313], [1.738, 4.567, 13.673], [-3.413, 4.591, 13.565], [-1.773, 7.802, 13.581], [3.397, 7.836, 13.612], [3.465, 4.696, 13.85], [-1.703, 4.706, 13.823], [-3.606, 7.898, 13.911], [1.567, 7.958, 13.952], [1.558, 8.833, 16.155], [5.441, 12.375, 16.246], [4.384, 9.656, 16.266], [-0.148, 10.971, 16.25], [3.837, 14.531, 16.348], [2.682, 11.723, 16.318], [-1.829, 13.031, 16.315], [2.133, 16.636, 16.292], [1.0, 13.834, 16.114], [2.693, 10.0, 18.589], [1.603, 7.251, 18.58], [5.602, 10.74, 18.617], [1.037, 12.142, 18.579], [-0.075, 9.352, 18.615], [3.889, 12.829, 18.644], [-0.661, 14.215, 18.577], [-1.821, 11.409, 18.651], [2.138, 14.875, 18.588], [3.924, 11.143, 20.936], [2.782, 8.373, 20.936], [1.639, 5.603, 20.936], [2.21, 13.221, 20.936], [1.067, 10.451, 20.936], [-0.076, 7.68, 20.936], [0.496, 15.299, 20.936], [-0.647, 12.528, 20.936], [-1.79, 9.758, 20.936], [1.258, 8.835, 23.289], [5.258, 12.298, 23.289], [4.115, 9.527, 23.289], [-0.456, 10.912, 23.289], [3.543, 14.375, 23.289], [2.401, 11.605, 23.289], [-2.171, 12.99, 23.289], [1.829, 16.453, 23.289], [0.686, 13.683, 23.289]]}, "notes_on_the_results": {"warnings": ["The ceramic's top, from which the height is taken, is at its highest O, and 0.23 Å above the bare face's. Of the atoms in its outer 1 Å, 3 of 8 O have risen by 0.10 to 0.23 Å, 2 of 4 Al have risen by 0.47 to 0.50 Å and 1 of 4 Li has sunk by 0.12 Å. The rest have kept their heights within 0.1 Å.", "The interface on the other reconstruction lies within 0.1 J/m² of this one, which is too near to tell which would form. It has a height of 2.68 Å. It has a barrier of 2.64 eV.", "The film lies on a reconstruction that, when bare, is 0.44 J/m² above the other. The work to part assumes that the face has time to rebuild as it's bared, and would be 0.94 J/m² if it hadn't.", "The face's reconstructions come from short searches, so the film or the bare face may prefer yet another."], "why_null": "work_to_part_by_PET_MAD_J_per_m2 wasn't calculated for the slabs that give the work to part."}, "run_times": ["search of a film's placings with PET-MAD (100 atoms): 48 s on 16 vCPUs (AMD EPYC).", "r²SCAN+rVV10 relaxation of a slab, 5 runs (36 to 100 atoms): 26 to 120 s each on 16 vCPUs (AMD EPYC, Intel Xeon).", "r²SCAN+rVV10 single point of a bare slab, 2 runs (64 atoms): 20 to 23 s each on 16 vCPUs (Intel Xeon).", "r²SCAN+rVV10 single point of a bare film in the DFT code, 2 runs (36 atoms): 25 to 33 s each on 16 vCPUs (Intel Xeon).", "r²SCAN+rVV10 single point of a joined cell, 2 runs (100 atoms): 55 to 71 s each on 16 vCPUs (Intel Xeon).", "r²SCAN+rVV10 single point of a crystal (16 atoms): 6 s on 16 vCPUs (Intel Xeon).", "HSE06 single point of a crystal (16 atoms): 14 s on 16 vCPUs (Intel Xeon).", "search of a film's placings with PET-MAD (100 atoms): 49 s on 16 vCPUs (AMD EPYC).", "r²SCAN+rVV10 relaxation of a joined cell (100 atoms): 178 s on 16 vCPUs (Intel Xeon).", "r²SCAN+rVV10 relaxation of a bare slab, 2 runs (64 atoms): 59 to 134 s each on 16 vCPUs (Intel Xeon).", "r²SCAN+rVV10 relaxation of a bare film in the DFT code, 2 runs (36 atoms): 116 to 131 s each on 16 vCPUs (Intel Xeon)."]}